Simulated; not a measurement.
{"formula": "Np(IO3)4", "space_group": "P4_2/n", "property": "magnetic ordering temperature, exchange couplings and magnons", "method": {"name": "r²SCAN+rVV10 fit to collinear orders' energies, with a classical Monte Carlo", "program": "The DFT code and UppASD 6.0.2", "known_error": "Our tests had too few crystals with such spins to give its error."}, "notes": ["These values belong to the calculated collinear order, which may well not be the real one, and another order would have others.", "The couplings are from the energies of collinear orders, with the relaxed crystal held. 10 runs were made, in cells of up to 68 atoms. The k-meshes have 12 to 27 points.", "The Curie–Weiss temperature is much rougher than an ordering temperature, and can have the wrong sign where couplings compete.", "With the same couplings, quantum spins S would have mean-field and Curie–Weiss temperatures (S + 1)/S times as large as these classical ones.", "The remaining notes are on the crystal's structure and ground state.", "A partly filled 5f shell has several states in r²SCAN, and a calculation can end in one that is up to 0.1 eV per atom above the lowest, with another gap and another ranking of the magnetic orders.", "The ground state's moments on neptunium are the spins alone, without the orbital moments that spin–orbit coupling brings. The real moments on neptunium, and their order, may be quite different, or they may vanish.", "r²SCAN puts the filled 5f levels of neptunium too high and the empty ones too low, so the real gap may be much wider than r²SCAN's, as it was by 1.5 to 2 eV in our tests of three dioxides.", "With spin–orbit coupling a gap in r²SCAN+rVV10 is usually too narrow, so it needn't be nearer the real one than the gap without.", "r²SCAN+rVV10 can choose the wrong magnetic order, or give one to a crystal that really has none."], "caution": "Some of these results are doubtful; see the notes after them.", "structure": {"origin_choice": 2, "cell": {"a": 9.771, "c": 5.297}, "sites": [["Np", "2a", 0.25, 0.25, 0.25], ["I", "8g", 0.0289, 0.7488, 0.22], ["O", "8g", 0.0565, 0.3352, 0.0436], ["O", "8g", 0.0922, 0.326, 0.5514], ["O", "8g", 0.1259, 0.8356, 0.7545]], "relaxed_in": "r²SCAN+rVV10", "starting_structure": "a measured one from the Crystallography Open Database"}, "values": {"curie_temperature_K": null}, "ground_state": {"method": "r²SCAN+rVV10", "program": "dft", "energy_above_hull_meV_per_atom": 6, "magnetic_order": "ferromagnetic", "kind_of_order_is_decided_in_this_method": false}, "notes_on_the_results": {"notes": ["Because of the f moments of Np, none of the figures below is given as a value.", "They are fitted to E = −Σ J e·e over pairs of unit vectors, so a positive J favours parallel spins. There are 3 couplings, out to 7.4 Å, which take in those of longer bonds. The fit misses the energies by 0.00 meV per spin, where those energies span 0.30 meV per spin. The spins are Np 3.0 μB, by the orders' net moments. Spin–orbit coupling is left out, and the functional describes the f moments of Np badly, so what follows may be far from the truth. One of the orders lies 0.07 meV per spin below the calculated order.", "The chief couplings in meV, each with the first atom's number of such neighbours: Np–Np +0.12 (2 at 5.30 Å), −0.01 (4 at 7.40 Å), 0.00 (4 at 7.40 Å).", "All of one atom's couplings add up to: Np +0.18 meV.", "Cooled in UppASD, the model ends in another collinear order, 0.06 meV per spin below this order. That gain is 41.0% of the cooled state's energy. In that state the Np–Np pairs at 7.40 Å that are parallel in this order have a mean cosine of −1.00.", "In a classical Monte Carlo (UppASD) the cooled state orders at 0.64 K, against 1.2 K in mean field. That state isn't the collinear order that was calculated. The Curie–Weiss temperature is +0.70 K for these classical spins.", "The remaining notes are on the crystal's structure and ground state.", "The magnetic order is undecided, since the lowest states are too close to rank with confidence.", "The ground state's band edges weren't searched for again with spin–orbit coupling, so its gap with that may be too wide."]}, "run_times": {"this_property": ["r²SCAN+rVV10 single point, 10 runs (spin-polarised): from 42 s (34 atoms, 24 k-points) to 2.5 min (68 atoms, 3×3×3 k-mesh) on 16 vCPUs (AMD EPYC), summing to 18 min.", "UppASD, classical Heisenberg Monte Carlo temperature scan with the model's ground state (2 spins and 10 couplings per cell, supercells of some thousands of spins): 30 s on 16 vCPUs (AMD EPYC).", "Together these used 4.9 vCPU-hours."]}}